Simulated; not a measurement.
{"series": "on bare α-Al₂O₃(0001): TaL₅ dissociates at its bond to L", "what_changes": "the ligand L", "about": "These values are gathered from the members' own records, and the series may have further members that aren't given here. A pair of members is compared in the methods that have both. The methods disagree on it if two put it in opposite orders, each by more than any stated margin, and it's otherwise too close to tell if one is within that margin. Signs are counted likewise. A percentage is null where the mean size is within the margin. Agreement between methods doesn't show that they're right.", "quantities": [{"quantity": "the barrier from the lowest earlier minimum on the surface to the saddle, in eV", "methods_and_checks": ["Plane-wave PAW DFT on slabs in VASP 6.6.1, with no zero-point terms. A learned potential proposed the structures, r²SCAN+rVV10 converged them, and any other method is a single point on those. This sort of step missed our check against measurements. Against 2 measured activation energies of water's and methanol's sticking on Si(001), with zero-point terms added, r²SCAN+rVV10 was off by 0.45 eV on average (123% of their mean size), and too low in each. On the same structures the error was 0.27 eV (74%) in HSE06-D3(BJ), 0.33 eV (92%) in rev-vdW-DF2, 0.15 eV (40%) in RPBE. An apparent activation energy of sticking is only a rough measure of the saddle's energy from the gas. No precursor was checked. These checks, and any counts of repeated searches, are from calculations in our DFT code, another code. On our DFT code's structures for 81 cases, VASP's barriers and energies differed from that code's by a mean 0.016 eV in r²SCAN+rVV10 (1.4% of their mean size), by 0.009 eV or less in HSE06-D3(BJ) and RPBE (under 1%), and by 0.031 eV in rev-vdW-DF2 (3%). In the 38 quickest of 64 cases that were repeated whole, r²SCAN+rVV10's values differed by a median 0.013 eV (1%). But three of those searches ended with another path or site, and had values up to fourfold, or 1.5 eV, apart. RPBE has no dispersion term, so can put a state that dispersion binds, as it does a large adsorbed molecule, far too high. The methods' agreement is therefore also counted without it."], "members": [{"member": "Cl", "r²SCAN+rVV10": 0.1, "HSE06-D3(BJ)": 0.12, "rev-vdW-DF2": 0.09, "RPBE": -0.02}, {"member": "NMe₂", "r²SCAN+rVV10": 0.31, "HSE06-D3(BJ)": 0.39, "rev-vdW-DF2": 0.28, "RPBE": 0.53}], "agreement": {"margin": 0.03, "all methods but RPBE": {"on_each_member's_sign": {"agree": 2, "disagree": 0}, "on_each_pair's_order": {"agree": 1, "disagree": 0}}, "all methods": {"on_each_member's_sign": {"agree": 1, "disagree": 0, "too_close_to_tell": 1}, "on_each_pair's_order": {"agree": 1, "disagree": 0}}, "HSE06-D3(BJ) against r²SCAN+rVV10": {"on_each_member's_sign": {"agree": 2, "disagree": 0}, "on_each_pair's_order": {"agree": 1, "disagree": 0}, "mean_difference": 0.05, "mean_absolute_difference_as_percent_of_the_mean_size": 24.4, "mean_absolute_difference_in_changes_between_members_as_percent_of_their_mean_size": 28.6}, "rev-vdW-DF2 against r²SCAN+rVV10": {"on_each_member's_sign": {"agree": 2, "disagree": 0}, "on_each_pair's_order": {"agree": 1, "disagree": 0}, "mean_difference": -0.02, "mean_absolute_difference_as_percent_of_the_mean_size": 9.8, "mean_absolute_difference_in_changes_between_members_as_percent_of_their_mean_size": 9.5}, "RPBE against r²SCAN+rVV10": {"on_each_member's_sign": {"agree": 1, "disagree": 0, "too_close_to_tell": 1}, "on_each_pair's_order": {"agree": 1, "disagree": 0}, "mean_difference": 0.05, "mean_absolute_difference_as_percent_of_the_mean_size": 82.9, "mean_absolute_difference_in_changes_between_members_as_percent_of_their_mean_size": 161.9}}}, {"quantity": "the largest rise on the whole way from the reactants to the products, any desorption included, in eV", "methods_and_checks": ["Plane-wave PAW DFT on slabs in VASP 6.6.1, with no zero-point terms. A learned potential proposed the structures, r²SCAN+rVV10 converged them, and any other method is a single point on those. This sort of step missed our check against measurements. Against 2 measured activation energies of water's and methanol's sticking on Si(001), with zero-point terms added, r²SCAN+rVV10 was off by 0.45 eV on average (123% of their mean size), and too low in each. On the same structures the error was 0.27 eV (74%) in HSE06-D3(BJ), 0.33 eV (92%) in rev-vdW-DF2, 0.15 eV (40%) in RPBE. An apparent activation energy of sticking is only a rough measure of the saddle's energy from the gas. No precursor was checked. These checks, and any counts of repeated searches, are from calculations in our DFT code, another code. On our DFT code's structures for 81 cases, VASP's barriers and energies differed from that code's by a mean 0.016 eV in r²SCAN+rVV10 (1.4% of their mean size), by 0.009 eV or less in HSE06-D3(BJ) and RPBE (under 1%), and by 0.031 eV in rev-vdW-DF2 (3%). In the 38 quickest of 64 cases that were repeated whole, r²SCAN+rVV10's values differed by a median 0.013 eV (1%). But three of those searches ended with another path or site, and had values up to fourfold, or 1.5 eV, apart. RPBE has no dispersion term, so can put a state that dispersion binds, as it does a large adsorbed molecule, far too high. The methods' agreement is therefore also counted without it."], "members": [{"member": "Cl", "r²SCAN+rVV10": 0.1, "HSE06-D3(BJ)": 0.12, "rev-vdW-DF2": 0.09, "RPBE": -0.02}, {"member": "NMe₂", "r²SCAN+rVV10": 0.31, "HSE06-D3(BJ)": 0.39, "rev-vdW-DF2": 0.28, "RPBE": 0.77}], "agreement": {"margin": 0.03, "all methods but RPBE": {"on_each_member's_sign": {"agree": 2, "disagree": 0}, "on_each_pair's_order": {"agree": 1, "disagree": 0}}, "all methods": {"on_each_member's_sign": {"agree": 1, "disagree": 0, "too_close_to_tell": 1}, "on_each_pair's_order": {"agree": 1, "disagree": 0}}, "HSE06-D3(BJ) against r²SCAN+rVV10": {"on_each_member's_sign": {"agree": 2, "disagree": 0}, "on_each_pair's_order": {"agree": 1, "disagree": 0}, "mean_difference": 0.05, "mean_absolute_difference_as_percent_of_the_mean_size": 24.4, "mean_absolute_difference_in_changes_between_members_as_percent_of_their_mean_size": 28.6}, "rev-vdW-DF2 against r²SCAN+rVV10": {"on_each_member's_sign": {"agree": 2, "disagree": 0}, "on_each_pair's_order": {"agree": 1, "disagree": 0}, "mean_difference": -0.02, "mean_absolute_difference_as_percent_of_the_mean_size": 9.8, "mean_absolute_difference_in_changes_between_members_as_percent_of_their_mean_size": 9.5}, "RPBE against r²SCAN+rVV10": {"on_each_member's_sign": {"agree": 1, "disagree": 0, "too_close_to_tell": 1}, "on_each_pair's_order": {"agree": 1, "disagree": 0}, "mean_difference": 0.17, "mean_absolute_difference_as_percent_of_the_mean_size": 141.5, "mean_absolute_difference_in_changes_between_members_as_percent_of_their_mean_size": 276.2}}}, {"quantity": "the saddle's energy from the gas, in eV", "methods_and_checks": ["Plane-wave PAW DFT on slabs in VASP 6.6.1, with no zero-point terms. A learned potential proposed the structures, r²SCAN+rVV10 converged them, and any other method is a single point on those. This sort of step missed our check against measurements. Against 2 measured activation energies of water's and methanol's sticking on Si(001), with zero-point terms added, r²SCAN+rVV10 was off by 0.45 eV on average (123% of their mean size), and too low in each. On the same structures the error was 0.27 eV (74%) in HSE06-D3(BJ), 0.33 eV (92%) in rev-vdW-DF2, 0.15 eV (40%) in RPBE. An apparent activation energy of sticking is only a rough measure of the saddle's energy from the gas. No precursor was checked. These checks, and any counts of repeated searches, are from calculations in our DFT code, another code. On our DFT code's structures for 81 cases, VASP's barriers and energies differed from that code's by a mean 0.016 eV in r²SCAN+rVV10 (1.4% of their mean size), by 0.009 eV or less in HSE06-D3(BJ) and RPBE (under 1%), and by 0.031 eV in rev-vdW-DF2 (3%). In the 38 quickest of 64 cases that were repeated whole, r²SCAN+rVV10's values differed by a median 0.013 eV (1%). But three of those searches ended with another path or site, and had values up to fourfold, or 1.5 eV, apart. RPBE has no dispersion term, so can put a state that dispersion binds, as it does a large adsorbed molecule, far too high. The methods' agreement is therefore also counted without it."], "members": [{"member": "Cl", "r²SCAN+rVV10": -2.92, "HSE06-D3(BJ)": -3.18, "rev-vdW-DF2": -2.72, "RPBE": -0.88}, {"member": "NMe₂", "r²SCAN+rVV10": -2.5, "HSE06-D3(BJ)": -2.69, "rev-vdW-DF2": -2.15, "RPBE": 0.77}], "agreement": {"margin": 0.03, "all methods but RPBE": {"on_each_member's_sign": {"agree": 2, "disagree": 0}, "on_each_pair's_order": {"agree": 1, "disagree": 0}}, "all methods": {"on_each_member's_sign": {"agree": 1, "disagree": 1}, "on_each_pair's_order": {"agree": 1, "disagree": 0}}, "HSE06-D3(BJ) against r²SCAN+rVV10": {"on_each_member's_sign": {"agree": 2, "disagree": 0}, "on_each_pair's_order": {"agree": 1, "disagree": 0}, "mean_difference": -0.225, "mean_absolute_difference_as_percent_of_the_mean_size": 8.3, "mean_absolute_difference_in_changes_between_members_as_percent_of_their_mean_size": 16.7}, "rev-vdW-DF2 against r²SCAN+rVV10": {"on_each_member's_sign": {"agree": 2, "disagree": 0}, "on_each_pair's_order": {"agree": 1, "disagree": 0}, "mean_difference": 0.275, "mean_absolute_difference_as_percent_of_the_mean_size": 10.1, "mean_absolute_difference_in_changes_between_members_as_percent_of_their_mean_size": 35.7}, "RPBE against r²SCAN+rVV10": {"on_each_member's_sign": {"agree": 1, "disagree": 1}, "on_each_pair's_order": {"agree": 1, "disagree": 0}, "mean_difference": 2.66, "mean_absolute_difference_as_percent_of_the_mean_size": 98.0, "mean_absolute_difference_in_changes_between_members_as_percent_of_their_mean_size": 292.9}}}, {"quantity": "the adsorption energy, in eV", "methods_and_checks": ["Plane-wave PAW DFT on slabs in VASP 6.6.1, with no zero-point terms. A learned potential proposed the structures, r²SCAN+rVV10 converged them, and any other method is a single point on those. This sort of step missed our check against measurements. Against 2 measured activation energies of water's and methanol's sticking on Si(001), with zero-point terms added, r²SCAN+rVV10 was off by 0.45 eV on average (123% of their mean size), and too low in each. On the same structures the error was 0.27 eV (74%) in HSE06-D3(BJ), 0.33 eV (92%) in rev-vdW-DF2, 0.15 eV (40%) in RPBE. An apparent activation energy of sticking is only a rough measure of the saddle's energy from the gas. No precursor was checked. These checks, and any counts of repeated searches, are from calculations in our DFT code, another code. On our DFT code's structures for 81 cases, VASP's barriers and energies differed from that code's by a mean 0.016 eV in r²SCAN+rVV10 (1.4% of their mean size), by 0.009 eV or less in HSE06-D3(BJ) and RPBE (under 1%), and by 0.031 eV in rev-vdW-DF2 (3%). In the 38 quickest of 64 cases that were repeated whole, r²SCAN+rVV10's values differed by a median 0.013 eV (1%). But three of those searches ended with another path or site, and had values up to fourfold, or 1.5 eV, apart. RPBE has no dispersion term, so can put a state that dispersion binds, as it does a large adsorbed molecule, far too high. The methods' agreement is therefore also counted without it."], "members": [{"member": "Cl", "r²SCAN+rVV10": -3.02, "HSE06-D3(BJ)": -3.3, "rev-vdW-DF2": -2.81, "RPBE": -0.86}, {"member": "NMe₂", "r²SCAN+rVV10": -2.81, "HSE06-D3(BJ)": -3.08, "rev-vdW-DF2": -2.43, "RPBE": 0.24}], "agreement": {"margin": 0.03, "all methods but RPBE": {"on_each_member's_sign": {"agree": 2, "disagree": 0}, "on_each_pair's_order": {"agree": 1, "disagree": 0}}, "all methods": {"on_each_member's_sign": {"agree": 1, "disagree": 1}, "on_each_pair's_order": {"agree": 1, "disagree": 0}}, "HSE06-D3(BJ) against r²SCAN+rVV10": {"on_each_member's_sign": {"agree": 2, "disagree": 0}, "on_each_pair's_order": {"agree": 1, "disagree": 0}, "mean_difference": -0.275, "mean_absolute_difference_as_percent_of_the_mean_size": 9.4, "mean_absolute_difference_in_changes_between_members_as_percent_of_their_mean_size": 4.8}, "rev-vdW-DF2 against r²SCAN+rVV10": {"on_each_member's_sign": {"agree": 2, "disagree": 0}, "on_each_pair's_order": {"agree": 1, "disagree": 0}, "mean_difference": 0.295, "mean_absolute_difference_as_percent_of_the_mean_size": 10.1, "mean_absolute_difference_in_changes_between_members_as_percent_of_their_mean_size": 81.0}, "RPBE against r²SCAN+rVV10": {"on_each_member's_sign": {"agree": 1, "disagree": 1}, "on_each_pair's_order": {"agree": 1, "disagree": 0}, "mean_difference": 2.6, "mean_absolute_difference_as_percent_of_the_mean_size": 89.4, "mean_absolute_difference_in_changes_between_members_as_percent_of_their_mean_size": 423.8}}}, {"quantity": "the reaction energy, in eV", "methods_and_checks": ["Plane-wave PAW DFT on slabs in VASP 6.6.1, with no zero-point terms. A learned potential proposed the structures, r²SCAN+rVV10 converged them, and any other method is a single point on those. This sort of step missed our check against measurements. Against 2 measured activation energies of water's and methanol's sticking on Si(001), with zero-point terms added, r²SCAN+rVV10 was off by 0.45 eV on average (123% of their mean size), and too low in each. On the same structures the error was 0.27 eV (74%) in HSE06-D3(BJ), 0.33 eV (92%) in rev-vdW-DF2, 0.15 eV (40%) in RPBE. An apparent activation energy of sticking is only a rough measure of the saddle's energy from the gas. No precursor was checked. These checks, and any counts of repeated searches, are from calculations in our DFT code, another code. On our DFT code's structures for 81 cases, VASP's barriers and energies differed from that code's by a mean 0.016 eV in r²SCAN+rVV10 (1.4% of their mean size), by 0.009 eV or less in HSE06-D3(BJ) and RPBE (under 1%), and by 0.031 eV in rev-vdW-DF2 (3%). In the 38 quickest of 64 cases that were repeated whole, r²SCAN+rVV10's values differed by a median 0.013 eV (1%). But three of those searches ended with another path or site, and had values up to fourfold, or 1.5 eV, apart. RPBE has no dispersion term, so can put a state that dispersion binds, as it does a large adsorbed molecule, far too high. The methods' agreement is therefore also counted without it."], "members": [{"member": "Cl", "r²SCAN+rVV10": -4.06, "HSE06-D3(BJ)": -4.26, "rev-vdW-DF2": -3.84, "RPBE": -2.16}, {"member": "NMe₂", "r²SCAN+rVV10": -4.33, "HSE06-D3(BJ)": -4.71, "rev-vdW-DF2": -3.92, "RPBE": -1.19}], "agreement": {"margin": 0.03, "all methods but RPBE": {"on_each_member's_sign": {"agree": 2, "disagree": 0}, "on_each_pair's_order": {"agree": 1, "disagree": 0}}, "all methods": {"on_each_member's_sign": {"agree": 2, "disagree": 0}, "on_each_pair's_order": {"agree": 0, "disagree": 1}}, "HSE06-D3(BJ) against r²SCAN+rVV10": {"on_each_member's_sign": {"agree": 2, "disagree": 0}, "on_each_pair's_order": {"agree": 1, "disagree": 0}, "mean_difference": -0.29, "mean_absolute_difference_as_percent_of_the_mean_size": 6.9, "mean_absolute_difference_in_changes_between_members_as_percent_of_their_mean_size": 66.7}, "rev-vdW-DF2 against r²SCAN+rVV10": {"on_each_member's_sign": {"agree": 2, "disagree": 0}, "on_each_pair's_order": {"agree": 1, "disagree": 0}, "mean_difference": 0.315, "mean_absolute_difference_as_percent_of_the_mean_size": 7.5, "mean_absolute_difference_in_changes_between_members_as_percent_of_their_mean_size": 70.4}, "RPBE against r²SCAN+rVV10": {"on_each_member's_sign": {"agree": 2, "disagree": 0}, "on_each_pair's_order": {"agree": 0, "disagree": 1}, "mean_difference": 2.52, "mean_absolute_difference_as_percent_of_the_mean_size": 60.1, "mean_absolute_difference_in_changes_between_members_as_percent_of_their_mean_size": 459.3}}}]}